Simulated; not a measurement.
{"formula": "SnMoF6", "space_group": "C2/m", "property": "Bader charges", "method": {"name": "r²SCAN+U (U = 2.7 eV on Mo), with Bader's analysis of the density", "program": "our DFT code", "known_error": "In our tests on over 100 crystals, our DFT code's and VASP's mean charges of an element differed by 0.01 e in the median, and by about 0.3 e at most, in perchlorates, where our DFT code's match a calculation with all the electrons."}, "notes": ["A Bader charge is not an oxidation state: in a salt it's usually smaller, and in an alloy it also counts how the atoms share the space.", "Our own script averages the atoms' charges, and gives any maximum of the density on a bond between two like atoms of a non-metal or metalloid to those atoms.", "The values leave out spin–orbit coupling.", "The remaining notes are on the crystal's structure and ground state.", "The gap in r²SCAN+U may be too narrow, but a U on Mo or W can also open a gap in a crystal that is really a metal.", "r²SCAN+U can choose the wrong magnetic order, or give one to a crystal that really has none.", "With a U, an order of the d orbitals can distort a crystal far more than it really does."], "caution": "The crystal's structure or ground state is in some doubt; see the notes after the results.", "values": {"mean_charges_e": {"Sn": 1.75, "Mo": 2.65, "F": -0.73}, "mean_basin_volumes_Å3": {"Sn": 20.6, "Mo": 10.6, "F": 17.0}}, "structure": {"cell": {"a": 10.063, "b": 6.146, "c": 5.895, "beta": 124.87}, "sites": [["Sn", "2a", 0, 0, 0], ["Mo", "2d", 0, 0.5, 0.5], ["F", "4i", 0.2717, 0, 0.1553], ["F", "8j", 0.0593, 0.2761, 0.3397]], "relaxed_in": "r²SCAN+U (U = 2.7 eV on Mo)", "starting_structure": "a calculated one, made by putting other elements into a structure from the Materials Project or the Crystallography Open Database and relaxing it with the learned potential PET-OMat"}, "ground_state": {"method": "r²SCAN+U", "program": "our DFT code", "energy_above_hull_meV_per_atom": 144, "magnetic_order": "ferromagnetic", "kind_of_order_is_decided_in_this_method": false}, "notes_on_the_results": {"notes": ["The basins leave out 11% of the cell, where the density is under 0.001 electrons per bohr³.", "The remaining notes are on the crystal's structure and ground state.", "The crystal's relaxation moved far from the starting structure.", "The crystal's relaxation began in space group Fm-3m with 8 atoms in the primitive cell, and didn't keep that symmetry.", "The magnetic order is undecided, since the lowest states are too close to rank with confidence.", "The gap depends on the order: in r²SCAN+U and on the same k-points, another state, with opposed spins and no net moment, has a gap that is 0.13 eV wider."]}, "run_times": {"this_property": ["Our DFT code, r²SCAN+U single point with Bader charges (8 atoms, 294 k-points, spin-polarised): 23 s on 16 vCPUs (AMD EPYC)."]}}